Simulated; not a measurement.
{"formula": "Nd2Fe2O3Se2", "space_group": "I4/mmm", "property": "orbital make-up of the electronic states", "method": {"name": "r²SCAN, with Löwdin's projections of the states", "program": "our DFT code", "known_error": "In our tests on 61 crystals, our DFT code and VASP agreed within 0.05 eV on a centre and 1 point on a share nine times in ten, but another choice of orbitals often changes a share by 10 to 60% of itself, and typically moves a centre by 0.1 eV, or by 0.3 for an early metal's d and 0.7 for a metal's p."}, "notes": ["Our DFT code projects the states on free atoms' orbitals, made orthogonal by Löwdin's method, and our own script averages over energy, so counts and shares are approximate.", "A shell's centre is the mean energy of the middle 80% of its filled states, over all its element's atoms, and its marks are the means around their 10% and 90% points. Its count includes its share of the bonds, so a formally empty shell has one too.", "What a shell has below the lowest energy that is counted, as in the 2s bands of N, O and F, is left out, so its count can be short.", "Energies are from the valence-band top, and states are counted down to −12 eV. A shell may have gaps between its marks, so its centre is a mean and needn't be a level. Weight in a distant band can pull a mark far out, and the centre too.", "The shares of the highest filled and the lowest empty state are means over any states that are degenerate with them. Those within 0.3 eV can differ, since a flatter band nearby can outweigh that state.", "The rest of the states lies in shells that aren't named, such as most elements' outer s, or in no orbital, as between the atoms. Most metals' empty p shells aren't projected on, so their neighbours' counts and shares take in part of that weight.", "The d shell of Nd is wide enough to take in part of the neighbours' states, so its weight in the filled states can be too high.", "These states are calculated without spin–orbit coupling, which would split Se 4p.", "The remaining notes are on the crystal's structure and ground state.", "Nd is calculated as trivalent, with its 4f electrons held in the core, so their moment and levels are left out. Its PAW file is pslibrary's, regenerated with an added f projector that was set by agreement with VASP.", "r²SCAN can choose the wrong magnetic order, or give one to a crystal that really has none.", "r²SCAN puts the magnetic metals Cr, Fe and Co too low in energy beside many of their compounds, so this crystal's energy above the hull may be too high."], "caution": "The crystal's structure or ground state is in some doubt; see the notes after the results.", "values": {"filled_shells": {"Nd 5d": {"electrons_per_atom": 1.3, "centre_eV": -4.13, "lower_mark_eV": -5.1, "upper_mark_eV": -2.5}, "Fe 3d": {"electrons_per_atom": 6.3, "centre_eV": -3.12, "lower_mark_eV": -5.7, "upper_mark_eV": -0.5}, "O 2p": {"electrons_per_atom": 4.9, "centre_eV": -4.18, "lower_mark_eV": -6.6, "upper_mark_eV": -2.4}, "Se 4p": {"electrons_per_atom": 4.9, "centre_eV": -3.17, "lower_mark_eV": -5.3, "upper_mark_eV": -1.2}}, "shares_within_0.3_eV_of_the_valence_band_top_percent": {"Fe 3d": 90, "Se 4p": 6, "O 2p": 1, "Nd 5d": 1, "the rest": 3}, "shares_within_0.3_eV_of_the_conduction_band_bottom_percent": {"Fe 3d": 86, "O 2p": 8, "Se 4p": 2, "the rest": 3}, "shares_of_the_highest_filled_state_percent": {"Fe 3d": 96, "Se 4p": 2, "the rest": 1}, "shares_of_the_lowest_empty_state_percent": {"Fe 3d": 82, "O 2p": 10, "Se 4p": 4, "the rest": 5}}, "structure": {"cell": {"a": 4.021, "c": 18.731}, "sites": [["Nd", "4e", 0, 0, 0.1863], ["Fe", "4c", 0, 0.5, 0], ["O", "2a", 0, 0, 0], ["O", "4d", 0, 0.5, 0.25], ["Se", "4e", 0, 0, 0.403]], "relaxed_in": "r²SCAN", "starting_structure": "a calculated one from the Materials Project"}, "ground_state": {"method": "r²SCAN", "program": "our DFT code", "energy_above_hull_meV_per_atom": 47, "magnetic_order_without_4f_moments": "antiferromagnetic"}, "notes_on_the_results": {"notes": ["The remaining notes are on the crystal's structure and ground state.", "Without a U, the gap in r²SCAN of a compound with moments on an open d shell can be several times too narrow."]}, "run_times": {"this_property": ["Our DFT code, r²SCAN single point with density of states (36 atoms, 48 k-points, 294-point k-mesh for the density of states, spin-polarised): 3.1 min on 16 vCPUs (AMD EPYC)."]}}